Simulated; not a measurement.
{"formula": "K5Y2Si4O13F", "space_group": "P2_1/m", "property": "point defect", "of": {"defect": "F on O's site", "site": ["O", "2e", 0.7195, 0.25, 0.4921]}, "method": {"name": "HSE06 supercell at one k-point, with the atoms held where r²SCAN left them after a search in PBEsol, and corrected for its size", "program": "VASP 6.6.1, with our DFT code for the band gap and the permittivities, and pydefect 0.10.1 for the correction"}, "notes": ["Only the nearest neighbours are listed, so longer bonds may be left out.", "The remaining notes are on the crystal's structure and ground state.", "The gap in r²SCAN is typically 20 to 30% too narrow, by our tests."], "caution": "Some of these results are doubtful; see the notes after them.", "structure": {"cell": {"a": 7.145, "b": 5.779, "c": 17.972, "beta": 92.45}, "sites": [["K", "2e", 0.0246, 0.25, 0.2502], ["K", "2e", 0.2932, 0.25, 0.6838], ["K", "2e", 0.2984, 0.25, 0.4949], ["K", "2e", 0.6284, 0.25, 0.8049], ["K", "2e", 0.7687, 0.25, 0.0107], ["Y", "2e", 0.0944, 0.25, 0.8691], ["Y", "2e", 0.8303, 0.25, 0.6099], ["Si", "2e", 0.2129, 0.25, 0.0766], ["Si", "2e", 0.4615, 0.25, 0.3261], ["Si", "2e", 0.5836, 0.25, 0.168], ["Si", "2e", 0.8362, 0.25, 0.4166], ["O", "2e", 0.1806, 0.25, 0.9865], ["O", "2e", 0.431, 0.25, 0.2343], ["O", "2e", 0.446, 0.25, 0.0917], ["O", "2e", 0.6891, 0.25, 0.3413], ["O", "2e", 0.7195, 0.25, 0.4921], ["O", "4f", 0.0441, 0.5161, 0.5929], ["O", "4f", 0.1268, 0.0179, 0.1126], ["O", "4f", 0.2931, 0.5173, 0.8283], ["O", "4f", 0.3739, 0.0146, 0.3558], ["F", "2e", 0.9592, 0.25, 0.742]], "relaxed_in": "r²SCAN", "starting_structure": "a calculated one from the Materials Project"}, "values": {"host_band_gap_eV": 6.17, "stable_charges": [1, -1], "transition_levels": [{"charges": "+1/-1", "above_valence_band_eV": 4.78, "below_conduction_band_eV": 1.39}]}, "ground_state": {"method": "r²SCAN", "program": "our DFT code", "energy_above_hull_meV_per_atom": 0, "magnetic_order": "none"}, "notes_on_the_results": {"notes": ["Charges from +1 to −1 were calculated, in a supercell of 100 atoms whose images lie 9.2 Å apart. There, at one mean-value k-point, away from Γ, VASP relaxed 13 defect structures with PBEsol, and then, with r²SCAN, the best at each charge that the defect held. A relaxation stops, often at its first step in the second functional, once it is predicted to gain under 4 meV more in the first or 8 meV in the second, and that gain is counted. One that runs out of steps may have up to 50 meV left. The size correction (after Kumagai and Oba) uses a static permittivity of 8.1 to 11.4 by axis. Of three sites it is on the one that is lowest at a charge of +1, by 0.07 and 1.43 eV in PBEsol. Its other charges were started only there, and on another site its levels may differ. Of the nine sites that O has, only three were calculated.", "VASP then ran HSE06 on four of the defect's structures and on the perfect cell, with the atoms held. Those are the states that were stable in r²SCAN or might become so, and the hybrid hasn't tested any other charge. The valence-band top is the perfect cell's highest level, moved by r²SCAN's step from its k-point to the true top, and the gap of 6.2 eV is HSE06's by our DFT code.", "As the Fermi level rises through the gap, the defect's charge goes from +1 to −1. (+1/−1) lies 4.78 eV above the valence-band top and 1.39 eV below the conduction-band bottom. It takes more than one electron at once (negative U), and there the charge 0 lies 0.77 eV higher.", "Counting from the valence-band top, the study from r²SCAN's energies, in the same gap, has (+1/−1) at 4.72 eV.", "At a charge of +1, it has 1 Si at 1.69 Å and 1 Y at 2.48 Å, where O had 1 Si at 1.62 Å and 1 Y at 2.23 Å. At a charge of −1, it has 1 Y at 2.19 Å, 2 K at 2.47 to 2.69 Å and 1 O at 2.58 Å, where O had 1 Si at 1.62 Å and 1 Y at 2.23 Å (of which 1 Si is now 3.31 Å away), and lies 1.8 Å off the site.", "HSE06 often makes so wide a gap too narrow, by a few tenths of an eV or, in the widest, by over 2 eV, so levels may lie further from one edge or both than is given, and one just inside the true gap may be missed."], "on_the_method": {"known_error": "This sort of defect wasn't checked systematically, but donors' levels deeper than 0.1 eV were 0.3 eV from measured ones on average, and anion vacancies' 0.5 eV."}}, "run_times": {"this_property": ["Our DFT code, r²SCAN single point (50 atoms, 12 k-points): 25 s on 4 vCPUs (AMD EPYC).", "Our DFT code, HSE06 single point (50 atoms, 8 k-points): 61 s on 32 vCPUs (AMD EPYC).", "Our DFT code, r²SCAN single point with band energies (50 atoms, 24 k-points, bands at 4 k-points): 12 s on 16 vCPUs (AMD EPYC).", "Our DFT code, r²SCAN DFPT Γ-point phonons, permittivity and Born charges with their ground state (50 atoms, 12 k-points, further k-points of its own for the field's response): 2.6 min on 16 vCPUs (AMD EPYC).", "pydefect, finite-size charge corrections, 17 runs: 2 to 5 s each on 4 vCPUs, summing to 43 s.", "Its runs, timed or not, include those on the perfect crystal, and the semilocal search for the defect's structures."]}}